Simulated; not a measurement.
{"formula": "DyP", "space_group": "Fm-3m", "property": "Seebeck coefficient against doping and temperature", "of": {"carriers": "electrons"}, "method": {"name": "Boltzmann equation at a constant relaxation time, on HSE06's bands without spin–orbit coupling, as our own script fitted them to its levels and r²SCAN's", "program": "Our DFT code and BoltzTraP2 26.3.1", "known_error": "In our tests on five undoped semimetals at 300 K, it had the wrong sign in two, and missed the measured coefficients by 8 to 79 μV/K, while it gave another, Fe₂VAl, a false gap of about 1 eV. In later tests with our DFT code on ScAs and WSi₂, whose bands overlap by over 1 eV, it had the right signs, and missed their small coefficients by up to 7 μV/K. Our only test on a doped crystal whose bands overlap by over 0.1 eV in r²SCAN was Cu₃SbSe₄, which is really a semiconductor, and there it missed measured coefficients by up to 370 μV/K. Those tests were with spin–orbit coupling."}, "notes": ["BoltzTraP2 interpolated the bands from 454 k-points that symmetry leaves distinct, and misses further points near the edges by about 2 meV.", "Each mass is that of one parabolic band with as many electrons and the same conductivity or Seebeck coefficient. Those are of the electrons alone, and count the undoped crystal's own among them.", "While one sign of carrier conducts, the coefficient depends on how the relaxation time changes with energy, and not on its length. The second set of values has scattering in proportion to the density of states, which in doped crystals missed measurements by more, nearly always falling short, and sometimes had the wrong sign. Among undoped semimetals it had the measured sign in CoSi, NbP, NbAs, TaAs and ScAs, but on r²SCAN's bands not in Fe₂VAl.", "Doping only moves the Fermi level in the static crystal's bands, which is crude at 10²¹ per cm³. Phonon drag and polarons are left out, and whether the crystal can be so doped or so heated isn't calculated.", "The remaining notes are on the crystal's structure and ground state.", "Dy is calculated as trivalent, with its 4f electrons held in the core, so their moment and levels are left out. Its PAW file is pslibrary's, regenerated with an added f projector that was set by agreement with VASP."], "caution": "Some of these results are doubtful; see the notes after them.", "structure": {"cell": {"a": 5.665}, "sites": [["Dy", "4a", 0, 0, 0], ["P", "4b", 0.5, 0.5, 0.5]], "relaxed_in": "r²SCAN", "starting_structure": "a calculated one from the Materials Project"}, "values": {"net_doping_per_cm3": [1e+18, 1e+19, 1e+20, 1e+21], "seebeck_coefficient_microvolt_per_K": {"300 K": [-6, -6, -7, -16], "600 K": [-10, -10, -13, -29], "900 K": [-13, -14, -18, -41]}, "seebeck_coefficient_with_scattering_by_density_of_states_microvolt_per_K": {"300 K": [-6, -6, -5, -7], "600 K": [-11, -11, -12, -14], "900 K": [-15, -15, -17, -20]}, "conductivity_over_relaxation_time_1e18_per_ohm_m_s": {"300 K": [67, 68, 69, 120], "600 K": [69, 69, 71, 120], "900 K": [72, 72, 74, 120]}, "undoped_seebeck_coefficient_microvolt_per_K": {"300 K": -6, "600 K": -10, "900 K": -13}, "undoped_seebeck_coefficient_with_scattering_by_density_of_states_microvolt_per_K": {"300 K": -6, "600 K": -11, "900 K": -15}, "undoped_conductivity_over_relaxation_time_1e18_per_ohm_m_s": {"300 K": 67, "600 K": 69, "900 K": 72}, "undoped_carriers_of_each_sign_per_cm3": {"300 K": 2.3e+20, "600 K": 2.5e+20, "900 K": 2.7e+20}, "fermi_level_above_the_conduction_band_bottom_eV": {"300 K": [0.3, 0.3, 0.33, 0.65], "600 K": [0.3, 0.3, 0.33, 0.64], "900 K": [0.3, 0.3, 0.33, 0.64]}, "conductivity_mass_in_electron_masses": {"300 K": [0.17, 0.17, 0.18, 0.24], "600 K": [0.18, 0.18, 0.18, 0.25], "900 K": [0.19, 0.19, 0.19, 0.25]}, "seebeck_mass_in_electron_masses": {"300 K": [0.43, 0.44, 0.45, 0.54], "600 K": [0.45, 0.45, 0.45, 0.54], "900 K": [0.46, 0.46, 0.47, 0.55]}, "highest_power_factor_over_relaxation_time_1e10_W_per_m_K2_s": {"300 K": 2.8, "600 K": 10, "900 K": 20}, "doping_at_that_power_factor_per_cm3": {"300 K": 1e+21, "600 K": 1e+21, "900 K": 1e+21}, "seebeck_coefficient_at_that_power_factor_microvolt_per_K": {"300 K": -16, "600 K": -29, "900 K": -41}, "overlap_of_these_bands_eV": 0.6}, "ground_state": {"method": "r²SCAN", "program": "our DFT code", "energy_above_hull_meV_per_atom": 0, "magnetic_order_without_4f_moments": "none"}, "notes_on_the_results": {"notes": ["The bands are r²SCAN's, corrected by a fit to HSE06's own levels at 58 k-points. Near the edges the fit misses a point that is left out of it by about 2 meV, on average.", "The bands have an overlap of 0.60 eV, against an overlap of 0.70 eV in r²SCAN. A narrow gap or an overlap can change much with the method, and these results with it. The 4f electrons of Dy are held in the core. That leaves out their moments, which would scatter the carriers, and their levels, which may lie in the gap and trap them.", "Within 0.3 eV of their bottom, the conduction bands have minima at X (3 valleys). Valleys with a barrier of under 15 meV between them count as one.", "These bands leave out spin–orbit coupling, which our DFT code can't give with the PAW files that we made to hold 4f in the core. It would change the coefficient wherever it splits or moves a band's edge. In VASP's r²SCAN, the bands have an overlap of 0.73 eV with it, and an overlap of 0.67 eV without.", "If the real crystal has a gap, even HSE06 may leave it too narrow or closed, since the structure was relaxed without one, which can move the bonds that set it.", "The undoped crystal's own electrons and holes change the coefficient by 10 μV/K or more up to 10²⁰ per cm³ at 300 K, up to 10²⁰ at 600 K and up to 10²⁰ at 900 K, and the second set's often at heavier doping and lower temperature too. Those values hang on the overlap, and on giving electrons and holes the same relaxation time.", "The undoped values hang on the overlap, and the coefficient above all on the assumption that electrons and holes have the same relaxation time.", "The highest power factor is sought among the dopings of 10¹⁷ to 10²¹ per cm³ that give the coefficient the carriers' own sign, and leave the Fermi level within 0.5 eV of the overlap. At 300, 600 and 900 K it is still rising at one of those limits. At 300, 600 and 900 K its coefficient is under 100 μV/K in size, so the carriers' own conduction of heat would leave a poor thermoelectric."]}, "run_times": {"this_property": ["Our DFT code, r²SCAN single point with band energies, 6 runs (2 atoms, 10×10×10 k-mesh): from 6 s (bands at 10 k-points) to 8 s (bands at 242 k-points) on 4 vCPUs (Intel Xeon), summing to 42 s.", "Gaussian-process model of a hybrid's correction to the bands, 3 runs: 2 s each on 4 vCPUs (AMD EPYC), summing to 6 s.", "Our DFT code, HSE06 single point with band energies, 2 runs (2 atoms, 5×5×5 k-mesh, light settings): 40 s (bands at 20 k-points) and 87 s (bands at 28 k-points) on 16 vCPUs (Intel Xeon).", "BoltzTraP2, band interpolation and Boltzmann transport (2 atoms, 4 bands, 454 irreducible k-points): 30 s on 4 vCPUs (AMD EPYC).", "BoltzTraP2, band interpolation and search for valleys (2 atoms, 4 bands, 454 irreducible k-points): 41 s on 4 vCPUs (AMD EPYC).", "Together these used 42 vCPU-minutes."]}}